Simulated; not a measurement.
{"formula": "InCr2V2Te8", "space_group": "Imm2", "property": "electric field gradients and quadrupole couplings", "method": {"name": "r²SCAN+rVV10", "program": "dft", "known_error": "In our tests on 74 crystals, none a known magnet or with a U, 83 quadrupole couplings lay typically 10% from the measured ones, but small ones can be far off, and in four salts with nearly degenerate d orbitals Fe's Mössbauer splittings were mostly 1.6 to 3 times too large."}, "notes": ["The gradients are for atoms at rest. Vzz is the tensor's principal value of largest size. A coupling is the size of eQVzz/h, for the isotope's tabulated quadrupole moment Q (Stone, IAEA, INDC(NDS)-0833, 2021). A site's number counts its element's sites in the structure's order.", "Spin–orbit coupling is left out, which can move the gradients at and beside In and Te. In our tests it moved some heavy elements' by next to nothing, and Bi's in Bi₂Se₃ by over half.", "The gradients are those of the magnetic state, whose order, uneven filling of the orbitals or slight distortion can give a site a gradient or an asymmetry that the structure's symmetry forbids. Where it makes a site's atoms differ, the largest is given. An NQR line leaves out the hyperfine field of that order, which would split it.", "The remaining notes are on the crystal's structure and ground state.", "r²SCAN+rVV10 can give a metal moments that are too large, or that the real one lacks, and can choose the wrong order."], "caution": "Some of these results are doubtful; see the notes after them.", "values": {"sites": {"In": {"Vzz_1e21_V_per_m2": -0.91, "asymmetry": 0.05, "Vzz_axis": "along b", "isotope": "115In", "quadrupole_coupling_size_MHz": 16.9, "highest_NQR_line_MHz": 2.82}, "Cr": {"Vzz_1e21_V_per_m2": 1.19, "asymmetry": 0.4, "isotope": "53Cr", "quadrupole_coupling_size_MHz": 4.33, "highest_NQR_line_MHz": 2.22}, "V": {"Vzz_1e21_V_per_m2": 1.5, "asymmetry": 0.21, "isotope": "51V", "quadrupole_coupling_size_MHz": 1.88, "highest_NQR_line_MHz": 0.402}, "Te1": {"Vzz_1e21_V_per_m2": -13.7, "asymmetry": 0.36}, "Te2": {"Vzz_1e21_V_per_m2": 19.3, "asymmetry": 0.18}, "Te3": {"Vzz_1e21_V_per_m2": 16.5, "asymmetry": 0.85}, "Te4": {"Vzz_1e21_V_per_m2": 20.4, "asymmetry": 0.42}}}, "structure": {"cell": {"a": 7.939, "b": 8.054, "c": 11.289}, "sites": [["In", "2a", 0, 0, 0], ["Cr", "4d", 0, 0.2338, 0.3741], ["V", "4c", 0.2156, 0, 0.6028], ["Te", "4c", 0.2438, 0, 0.3655], ["Te", "4c", 0.2752, 0, 0.8529], ["Te", "4d", 0, 0.254, 0.6165], ["Te", "4d", 0, 0.2867, 0.1314]], "relaxed_in": "r²SCAN+rVV10", "starting_structure": "a calculated one, made by putting other elements into a structure from the Materials Project or the Crystallography Open Database and relaxing it with the learned potential PET-OMat"}, "ground_state": {"method": "r²SCAN+rVV10", "program": "dft", "energy_above_hull_meV_per_atom": 39, "magnetic_order": "ferromagnetic"}, "notes_on_the_results": {"notes": ["By Löwdin's projections, In's p orbital along the axis of Vzz holds 0.61 electrons, and the two across it 0.60 each on average. These counts move charge from anions to cations, so they compare only between sites with like neighbours, and to about 0.03 electron. In our tests an imbalance of under 0.2 electron followed the gradient poorly.", "At Cr, V, Te1, Te2, Te3 and Te4, a coarser mesh of k-points may change the gradient by up to a quarter, or by 0.04 × 10²¹ V/m² where it is small.", "Where the asymmetry is near 1, Vzz's sign and axis say little.", "The remaining notes are on the crystal's structure and ground state.", "The ground state's bands, in r²SCAN+rVV10, touch or overlap only slightly, and that functional can close a real gap.", "Spin–orbit coupling takes the ground state's density of states at the Fermi level from 0.18 to 0.23 per eV per atom."]}, "run_times": {"this_property": ["r²SCAN+rVV10 single point with electric field gradients, 2 runs (13 atoms, spin-polarised): 65 s (288 k-points) and 2.5 min (8×8×8 k-mesh) on 16 vCPUs (AMD EPYC).", "r²SCAN+rVV10 single point (13 atoms, 288 k-points, spin-polarised): 1.8 min on 16 vCPUs (AMD EPYC).", "Together these used 85 vCPU-minutes."]}}